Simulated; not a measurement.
{"formula": "TiRh2Au", "space_group": "P4/mmm", "property": "Mössbauer parameters", "of": {"nucleus": "197Au"}, "method": {"name": "r²SCAN", "program": "dft", "known_error": "Those of linear gold(I) were 11 to 38% too small, and those of square-planar gold(III) up to 1.9 mm/s off, most of all where the measured one is near zero. These runs use the DFT code's usual PAW data, as the ground state did."}, "notes": ["The hyperfine field rests on the calculated magnetic order, leaves out its orbital and dipolar parts, which can be as large, and isn't given as a value. It has hardly been tested at this nucleus, and may be several times off.", "Spin–orbit coupling is left out, which can move the gradients at and beside Au. In our tests it moved some heavy elements' by next to nothing, and Bi's in Bi₂Se₃ by over half.", "The gradients are those of the magnetic state, whose order, uneven filling of the orbitals or slight distortion can give a site a gradient or an asymmetry that the structure's symmetry forbids.", "The line was fitted to shifts from −1.47 to +2.45 mm/s, so one outside that range may be further off."], "caution": "The crystal's structure or ground state is in some doubt; see the notes after the results.", "structure": {"cell": {"a": 3.969, "c": 3.75}, "sites": [["Ti", "1a", 0, 0, 0], ["Rh", "2e", 0, 0.5, 0.5], ["Au", "1c", 0.5, 0.5, 0]], "relaxed_in": "r²SCAN", "starting_structure": "a calculated one from the Alexandria database"}, "values": {"sites": {"Au": {"isomer_shift_mm_per_s": null, "quadrupole_splitting_mm_per_s": -0.69, "Vzz_1e21_V_per_m2": -6.54, "asymmetry": 0, "Vzz_axis": "along c", "contact_hyperfine_field_T": null}}}, "ground_state": {"method": "r²SCAN", "program": "dft", "energy_above_hull_meV_per_atom": 18, "magnetic_order": "ferromagnetic", "kind_of_order_is_decided_in_this_method": false}, "notes_on_the_results": {"notes": ["The parameters are for atoms at rest. Velocities are for the γ ray of 77.3 keV. The splitting has the sign of eQVzz, for the ground level's tabulated quadrupole moment Q of +547 mb (Stone, IAEA, INDC(NDS)-0833, 2021).", "At Au the isomer shift comes out as +3.74 mm/s.", "At Au the calculation gives a contact hyperfine field of −22.6 T, counted as positive along the crystal's net spin moment.", "By Löwdin's projections in the DFT code, Au's d orbitals hold 9.51 electrons, and dxy + dx²−y² − (dxz + dyz)/2 − dz² is −0.01, with z along the axis of Vzz. These counts move charge from anions to cations, so they compare only between sites with like neighbours, and to about 0.03 electron. A positive imbalance makes Vzz more positive, but uneven p orbitals, which aren't counted, often outweigh it.", "The isomer shift is against a source in Pt, from the density at the nucleus by a straight line that is fitted to the measured shifts of 12 sites. It misses those by nearly a fifth of their range, so the shift isn't given as a value.", "The remaining notes are on the crystal's structure and ground state.", "The magnetic order is undecided, since the lowest states are too close to rank with confidence. DFT often gives a metal weak moments that the real one lacks, so this one's may not be real."]}, "run_times": {"this_property": ["r²SCAN single point with electric field gradients (4 atoms, 16,464 k-points, spin-polarised): 81 s on 16 vCPUs (Intel Xeon).", "r²SCAN single point with electric field gradients on a coarser k-mesh as a check (4 atoms, 6,656 k-points, spin-polarised): 5.2 min on 4 vCPUs (Intel Xeon).", "r²SCAN single point (4 atoms, 3,528 k-points, spin-polarised): 81 s on 4 vCPUs (AMD EPYC).", "Together these used 48 vCPU-minutes."]}}